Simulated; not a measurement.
{"formula": "Cr2NiPt6", "space_group": "Fmmm", "property": "Bader charges", "method": {"name": "r²SCAN, with Bader's analysis of the density", "program": "our DFT code", "known_error": "In our tests on over 100 crystals, our DFT code's and VASP's mean charges of an element differed by 0.01 e in the median, and by about 0.3 e at most, in perchlorates, where our DFT code's match a calculation with all the electrons."}, "notes": ["Sites are numbered by element in the order of the structure's list, and are given only where an element's atoms differ by 0.05 e or more.", "A Bader charge is not an oxidation state: in a salt it's usually smaller, and in an alloy it also counts how the atoms share the space.", "Our own script averages the atoms' charges, and gives any maximum of the density on a bond between two like atoms of a non-metal or metalloid to those atoms.", "Electrons between the atoms, as in an electride, count as an atom's unless the density has a maximum there.", "The values leave out spin–orbit coupling.", "The remaining notes are on the crystal's structure and ground state.", "r²SCAN puts the magnetic metals Cr, Fe and Co too low in energy beside many of their compounds, so one that has been made can seem unstable, most of all where that element is among its competing phases.", "r²SCAN can give a metal moments that are too large, or that the real one lacks, and can choose the wrong order."], "structure": {"cell": {"a": 3.875, "b": 11.458, "c": 11.611}, "sites": [["Cr", "8i", 0, 0, 0.3341], ["Ni", "4a", 0, 0, 0], ["Pt", "8h", 0, 0.3422, 0], ["Pt", "16m", 0, 0.1574, 0.1665]], "relaxed_in": "r²SCAN", "starting_structure": "a calculated one from the Alexandria database"}, "values": {"mean_charges_e": {"Cr": 1.13, "Ni": 0.37, "Pt": -0.44}, "charges_of_unlike_sites_e": {"Pt1": -0.4, "Pt2": -0.46}, "mean_basin_volumes_Å3": {"Cr": 9.2, "Ni": 10.2, "Pt": 16.7}}, "ground_state": {"method": "r²SCAN", "program": "our DFT code", "energy_above_hull_meV_per_atom": 3, "magnetic_order": "antiferromagnetic"}, "run_times": {"this_property": ["Our DFT code, r²SCAN single point with Bader charges (18 atoms, 324 k-points, spin-polarised): 62 s on 16 vCPUs (AMD EPYC)."]}}